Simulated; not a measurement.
{"formula": "FeNp2N3", "space_group": "Immm", "property": "relaxed structure and formation energy", "method": {"name": "r²SCAN", "program": "dft", "known_error": "On compounds of Pa to Cm in our tests, with or without rVV10, it missed over 50 measured formation enthalpies by 0.07 to 0.08 eV per atom and 147 volumes by 2.2% on average."}, "notes": ["A learned potential took the relaxation's first steps, and DFT finished it. No distortion of lower symmetry was looked for, except any that an order of spins or orbitals brings, so the crystal may be unstable against one.", "The values with spin–orbit coupling rest on a further run, with no atom moved and the spins started along c. All the others leave it out. With Pa to Cm we haven't tested the coupling's effect on the formation energy against measurement, and it can differ much between functionals and between programs.", "The hull is built from a list of measured and predicted phases of these elements, in the same method. Most of those were relaxed by a learned potential and then loosely by DFT, which in a few left the potential's cell as it was.", "In our tests the cohesive energies of 22 transition metals missed by 0.4 eV per atom on average, and a compound carries its elements' errors in proportion.", "In our tests the cohesive energies of Th to Cm missed by up to 1 eV per atom.", "The states at the Fermi level are averaged over about 0.1 eV.", "A label such as N1 counts that element's sites, in the structure's order.", "Our list of phases has no other structure of this formula, so none was compared.", "A partly filled 5f shell has several states in r²SCAN, and a calculation can end in one that is up to 0.1 eV per atom above the lowest, with another gap and another ranking of the magnetic orders. In our tests, r²SCAN's volumes for metals with moments on uranium, plutonium or americium ran from 6% too small to 15% too large.", "The moments on neptunium are the spins alone, without the orbital moment, which opposes the spin and is usually as large or larger. The real moments on neptunium, and their order, may be quite different, and in many such metals they vanish.", "Neptunium has no stable isotope, so this crystal is radioactive.", "DFT can miss strong correlation in the 5f bands of neptunium, so the real states at the Fermi level may be quite different.", "r²SCAN can give a metal moments that are too large, or that the real one lacks, and can choose the wrong order.", "r²SCAN puts the magnetic metals Cr, Fe and Co too low in energy beside many of their compounds, so this crystal's energy above the hull may be too high."], "structure": {"cell": {"a": 3.406, "b": 3.74, "c": 12.194}, "sites": [["Fe", "2a", 0, 0, 0], ["Np", "4i", 0, 0, 0.3553], ["N", "2d", 0.5, 0, 0.5], ["N", "4i", 0, 0, 0.1653]], "relaxed_in": "r²SCAN", "before_relaxation": {"source": "a guess, made by putting other elements into another crystal's structure, and relaxing or resizing it with learned potentials", "space_group": "Immm", "cell": {"a": 3.372, "b": 3.657, "c": 12.273}, "sites": [["Fe", "2a", 0, 0, 0], ["Np", "4i", 0, 0, 0.3552], ["N", "2d", 0.5, 0, 0.5], ["N", "4i", 0, 0, 0.167]]}}, "values": {"formation_energy_eV_per_atom": -1.259, "energy_above_hull_meV_per_atom": 32, "cohesive_energy_eV_per_atom": 5.88, "band_gap_eV": 0.0, "states_at_fermi_level_per_eV_per_atom": 0.6, "unenhanced_sommerfeld_coefficient_mJ_per_K2_per_mol_of_atoms": 1.41, "density_g_per_cm3": 12.23, "volume_Å3_per_atom": 12.95, "magnetic_order": "ferrimagnetic", "kind_of_order_is_decided_in_this_method": true, "net_moment_μB_per_formula_unit": 4.38, "formation_energy_with_spin_orbit_eV_per_atom": -1.251, "band_gap_with_spin_orbit_eV": 0.0, "states_at_fermi_level_with_spin_orbit_per_eV_per_atom": 0.71, "dimensions_of_bonding": 3, "is_polar": false, "nearest_neighbours_Å": {"Fe–N": 1.87, "Np–N": 2.32}, "neighbours": {"Fe": "4 N (2 at 1.87 and 2 at 2.02 Å) and 8 Np at 3.08 Å", "Np": "7 N (1 at 2.32, 2 at 2.45 and 4 at 2.54 Å), 4 Fe at 3.08 Å and 7 Np (2 at 3.41, 1 at 3.53 and 4 at 3.60 Å)", "N1": "2 Fe at 1.87 Å (180° apart) and 4 Np at 2.45 Å", "N2": "1 Fe at 2.02 Å and 5 Np (1 at 2.32 and 4 at 2.54 Å)"}, "shortest_distances_of_other_pairs_Å": {"Fe–Fe": 3.41}, "lowest_mixture_of_other_formulas": [{"formula": "Np2N3", "space_group": "Ia-3", "share_of_atoms": 0.833, "formation_energy_eV_per_atom": -1.549, "structure_is_from": "the Materials Project"}, {"formula": "Fe", "share_of_atoms": 0.167}], "energy_above_that_mixture_meV_per_atom": 32}, "notes_on_the_results": {"notes": ["Through its 4 N, Fe shares edges with 8 Np, and corners with 2 Fe (Fe–N–Fe 180°) and 2 Np. Through its 7 N, Np shares faces with 2 Np, edges with 4 Fe and 7 Np, and corners with 1 Fe and 6 Np.", "The formation energy is relative to ferromagnetic bcc Fe, α-Np and N₂ molecules.", "The relaxed crystal is itself among the listed phases, one built by analogy with a form of MnU₂N₃."]}, "run_times": {"relaxation_and_ground_state": ["The learned potential PET-OMat, first guess at the structure, which DFT may not use (6 atoms): 7 s on 4 vCPUs (AMD EPYC).", "r²SCAN single point, 17 runs: from 18 s (6 atoms, 392 k-points, light settings) to 4.0 min (12 atoms, 196 k-points, spin-polarised, light settings) on 4 vCPUs (Intel Xeon), summing to 28 min.", "r²SCAN single point, 10 runs (12 atoms, spin-polarised, light settings): from 32 s (256 k-points) to 3.7 min (240 k-points) on 16 vCPUs (Intel Xeon), summing to 14 min.", "r²SCAN relaxation, 6 runs (spin-polarised): from 85 s (6 atoms, 1,125 k-points, 5 steps) to 3.4 min (12 atoms, 224 k-points, 10 steps) on 16 vCPUs (Intel Xeon), summing to 14 min.", "r²SCAN single point with band energies (6 atoms, 1,125 k-points, bands at 512 k-points, spin-polarised): 45 s on 16 vCPUs (Intel Xeon).", "r²SCAN single point with density of states (6 atoms, 243 k-points, 1,944-point k-mesh for the density of states, spin-polarised): 15 s on 16 vCPUs (Intel Xeon).", "r²SCAN+SOC single point with density of states (6 atoms, 243 k-points, 1,944-point k-mesh for the density of states): 72 s on 16 vCPUs (Intel Xeon).", "Together these used 10 vCPU-hours."]}}